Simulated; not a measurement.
{"material": "amorphous Sb₃₉Ge₂₃Te₂₃Se₁₅", "family": "selector and phase-change alloys", "design": {"base": "Sb", "second": "Te", "second_percent": 23, "third": "Ge", "third_percent": 23, "fourth": "Se", "fourth_percent": 15}, "nominal_atomic_percent": {"Ge": 23.0, "Sb": 39.0, "Se": 15.0, "Te": 23.0}, "method": "One cell of this glass, which learned potentials quenched from the melt and DFT then relaxed. One cell's values scatter about the glass's. The melts were cooled under a load, which was chosen to bring six trial glasses near their measured densities. So fast a quench leaves more disorder than a real glass has, and the composition may really crystallise or unmix. VASP then calculated the cells in r²SCAN+rVV10 at one k-point, without spin. A cell counts as relaxed if no force is over 0.15 eV/Å. A learned potential proposes how the ions follow a strain or a field, and directions in which it slides are pinned. That can leave one cell's modulus a fifth too high. The moduli are Voigt's averages, an upper bound. Neighbours are counted within 0.4 Å of the sum of their covalent radii but not across four-membered rings, and their means are over the atoms. The mean bond length averages each kind of bond's median. The formation energy is from the elements' crystals and molecules, whose runs had their own cutoff and k-meshes, with no correction. The electrons' responses are plain r²SCAN's. The spectrum is of independent electrons on a finer mesh, with the empty bands raised by HSE06's shift. Tauc's line is fitted where α is 100,000 to 400,000 per cm. The index is at 1550 nm, from that spectrum alone. The index leaves out the defects' absorption, below the Tauc gap or under 0.25 eV in r²SCAN. A nearly gapless cell's index can be a fifth from the others'.", "check_against_measurements": {"summary": "Against measurements on chalcogenide films and glasses, this method's mean error, and its root-mean-square error in a change, were: density 3% low and 4% (32 cases, and 1 with no value); Young's modulus 14% low and 20% (32 cases); index 7% high and 11% (18 cases); dielectric constant κ 4% high and 24% (8 cases, and 2 with no value); Tauc gap 22% low and 29% (27 cases). Over amorphous materials of all sorts, they were 1% high and 2% for 50 bond lengths, and 1% high and 13% for 53 coordination numbers. Between like materials the Tauc gap did no better than predicting no change. There were too few cases to judge dielectric constant κ. No formation energy or thermal conductivity was compared.", "properties": {"density": {"bar": "met", "least_change_taken_as_resolved": "10%"}, "Young's modulus": {"bar": "missed, with an error in a change of 20%, against a bar of 13% and 44% for predicting no change", "least_change_taken_as_resolved": "22%"}, "refractive index": {"bar": "missed, with an error in a change of 11%, against a bar of 3.5% and 22% for predicting no change", "least_change_taken_as_resolved": "13%"}, "mean bond length": {"bar": "missed, with an error in a change of 2.7% among films, against a bar of 2% and 22% for predicting no change", "least_change_taken_as_resolved": "4%"}, "mean coordination number": {"bar": "missed, with an error in a change of 13% (15% among films), against a bar of 10% and 69% for predicting no change", "least_change_taken_as_resolved": "17%"}}, "failed": {"Tauc gap, between like materials": "an error in a change of 29%, against a bar of 9% and 24% for predicting no change"}}, "atoms_in_the_cell": {"Ge": 23, "Sb": 40, "Se": 15, "Te": 23}, "density_g_per_cm3": 5.517, "youngs_modulus_gpa": 25.86, "mean_coordination": 2.95, "mean_bond_length_angstrom": 2.724, "formation_energy_ev_per_atom": 0.034, "refractive_index": 4.875, "tauc_gap_ev": 0.536, "bulk_modulus_gpa": 20.432, "shear_modulus_gpa": 10.031, "hse06_gap_between_levels_at_gamma_ev": 0.667, "failures": ["It gave no response to a field. The electrons didn't reach self-consistency."], "structure_from_the_learned_potential": {"cubic_cell_side_angstrom": 14.574, "positions_angstrom": {"Ge": [[7.086, 14.351, 11.706], [0.369, 2.957, 14.297], [14.56, 9.148, 2.198], [12.706, 11.249, 13.687], [2.29, 3.156, 12.728], [0.408, 12.133, 13.128], [11.66, 1.18, 6.085], [9.907, 4.548, 14.323], [5.871, 6.001, 13.734], [4.061, 11.232, 5.601], [4.194, 4.16, 13.947], [5.043, 3.285, 10.09], [13.304, 4.647, 13.594], [7.916, 7.888, 1.043], [3.393, 2.885, 8.283], [0.073, 13.785, 0.457], [5.241, 1.488, 11.767], [8.237, 9.15, 4.137], [1.028, 5.506, 1.482], [9.775, 6.186, 8.959], [5.606, 3.808, 5.598], [13.074, 6.403, 8.354], [3.824, 12.432, 10.723]], "Sb": [[10.998, 3.359, 7.58], [3.101, 8.573, 12.095], [14.18, 1.7, 1.95], [3.554, 5.246, 4.759], [12.712, 13.116, 8.557], [13.141, 12.344, 4.658], [7.046, 5.275, 7.336], [8.604, 11.244, 9.163], [3.993, 14.343, 3.273], [1.345, 2.583, 4.024], [5.054, 13.524, 8.505], [11.901, 10.349, 8.162], [11.02, 7.425, 6.881], [13.821, 3.965, 7.425], [1.701, 0.958, 9.088], [4.759, 7.805, 4.045], [6.502, 11.432, 7.103], [6.673, 13.627, 5.088], [1.522, 4.903, 10.862], [13.263, 9.45, 10.54], [7.209, 0.308, 1.269], [8.691, 14.087, 9.563], [4.5, 9.91, 9.912], [12.08, 3.589, 2.784], [2.422, 5.222, 7.413], [5.037, 13.07, 0.791], [14.138, 10.189, 6.312], [2.71, 0.576, 11.86], [0.473, 11.772, 2.6], [11.181, 1.107, 13.464], [3.287, 11.569, 3.074], [11.204, 13.587, 10.982], [7.068, 10.147, 11.357], [8.222, 1.454, 5.743], [11.35, 10.426, 3.351], [4.312, 5.743, 10.944], [4.685, 6.778, 8.292], [8.076, 5.775, 12.114], [8.527, 12.909, 3.045], [1.731, 10.676, 8.277]], "Se": [[9.572, 7.665, 2.888], [5.992, 2.593, 13.753], [10.284, 1.162, 4.112], [8.51, 14.166, 13.652], [6.973, 2.828, 3.904], [4.577, 1.835, 6.491], [12.065, 5.541, 0.941], [6.773, 8.096, 5.712], [9.716, 10.482, 5.411], [5.748, 12.461, 12.324], [10.201, 2.356, 1.051], [11.455, 3.773, 12.291], [1.911, 7.788, 1.891], [10.738, 13.69, 6.87], [2.886, 12.902, 7.055]], "Te": [[12.988, 8.157, 4.096], [13.887, 2.366, 9.769], [14.342, 0.959, 5.838], [7.465, 3.278, 9.269], [0.434, 12.193, 10.484], [7.664, 7.584, 9.921], [11.792, 6.838, 10.648], [11.816, 13.177, 0.683], [14.498, 5.061, 4.064], [9.607, 7.697, 13.479], [12.73, 8.911, 0.291], [6.904, 10.654, 2.436], [0.303, 6.621, 12.789], [3.44, 4.22, 1.883], [2.894, 0.323, 0.625], [10.32, 5.023, 5.423], [7.12, 5.367, 1.412], [2.744, 8.923, 5.79], [5.19, 8.498, 14.067], [2.271, 10.6, 13.956], [0.639, 7.894, 8.968], [10.73, 10.952, 11.928], [14.02, 0.935, 12.839]]}}, "structure_relaxed_by_dft": {"cubic_cell_side_angstrom": 14.749, "positions_angstrom": {"Ge": [[7.202, 14.548, 12.013], [0.33, 2.949, 14.327], [14.621, 9.308, 2.207], [12.915, 11.449, 13.803], [2.285, 3.171, 12.768], [0.507, 12.289, 13.241], [11.875, 1.234, 6.077], [10.125, 4.477, 14.392], [5.926, 5.954, 13.923], [4.183, 11.221, 5.558], [4.177, 4.139, 14.048], [5.13, 3.354, 10.298], [13.47, 4.692, 13.647], [7.876, 7.817, 1.278], [3.575, 2.832, 8.439], [0.128, 13.984, 0.404], [5.298, 1.501, 11.936], [8.3, 9.255, 4.203], [0.892, 5.775, 1.365], [9.865, 6.31, 9.184], [5.751, 3.82, 5.747], [13.138, 6.466, 8.531], [3.878, 12.529, 10.856]], "Sb": [[11.14, 3.286, 7.69], [3.173, 8.668, 12.366], [14.347, 1.82, 1.884], [3.655, 5.155, 4.84], [12.847, 13.303, 8.622], [13.234, 12.542, 4.669], [7.093, 5.398, 7.489], [8.595, 11.454, 9.435], [3.853, 14.47, 3.347], [1.387, 2.76, 3.931], [5.078, 13.534, 8.59], [12.044, 10.546, 8.223], [11.092, 7.425, 6.991], [13.912, 4.034, 7.539], [1.827, 0.9, 9.179], [4.698, 7.797, 4.115], [6.715, 11.612, 7.177], [6.879, 13.784, 5.174], [1.551, 5.026, 10.957], [13.485, 9.598, 10.536], [7.514, 0.342, 1.428], [8.811, 14.266, 9.845], [4.605, 9.999, 10.172], [12.314, 3.754, 2.737], [2.505, 5.102, 7.453], [5.269, 13.333, 1.113], [14.258, 10.398, 6.355], [2.73, 0.567, 11.975], [0.375, 11.923, 2.59], [11.308, 0.957, 13.593], [3.166, 11.699, 3.125], [11.387, 13.749, 11.112], [7.084, 10.355, 11.668], [8.398, 1.427, 5.856], [11.419, 10.593, 3.447], [4.366, 5.875, 11.006], [4.645, 6.805, 8.352], [8.174, 5.921, 12.304], [8.758, 13.021, 3.159], [1.722, 10.836, 8.308]], "Se": [[9.608, 7.65, 3.069], [5.89, 2.455, 14.057], [10.431, 1.258, 4.152], [8.638, 14.205, 13.94], [7.118, 2.82, 4.043], [4.829, 1.805, 6.663], [12.221, 5.618, 0.807], [6.752, 8.183, 5.707], [9.782, 10.596, 5.514], [5.775, 12.676, 12.513], [10.508, 2.332, 1.0], [11.635, 3.861, 12.35], [1.829, 8.018, 1.793], [10.927, 13.918, 6.887], [2.975, 12.92, 7.014]], "Te": [[13.068, 8.305, 4.139], [14.224, 2.407, 9.852], [14.518, 1.023, 5.748], [7.571, 3.48, 9.495], [0.431, 12.344, 10.533], [7.695, 7.731, 10.142], [11.865, 7.092, 10.826], [11.933, 13.395, 0.647], [14.698, 5.182, 4.048], [9.486, 7.87, 13.813], [12.793, 9.154, 0.309], [7.091, 10.774, 2.394], [0.355, 6.701, 12.948], [3.309, 4.504, 1.722], [2.921, 0.204, 0.649], [10.436, 5.028, 5.572], [7.179, 5.234, 1.405], [2.669, 8.99, 5.738], [5.137, 8.423, 14.404], [2.555, 10.948, 13.994], [0.589, 7.938, 8.895], [10.999, 11.074, 11.986], [14.189, 0.899, 12.895]]}}, "run_times": ["melt and quench on a learned NEP in LAMMPS, and an anneal on PET-MAD-S 1.6, 6 runs (99 to 101 atoms): 763 to 1,038 s each on 4 vCPUs (AMD EPYC, Intel Xeon).", "r²SCAN+rVV10 relaxation in VASP, 6 runs (99 to 101 atoms): 697 to 1,914 s each on 16 vCPUs (AMD EPYC, Intel Xeon).", "r²SCAN response to a field in VASP, with no result, 3 runs: 98 to 18,355 s each on 16 vCPUs (AMD EPYC).", "r²SCAN+rVV10 elastic constants in VASP, 6 runs (99 to 101 atoms): 852 to 1,555 s each on 16 vCPUs (AMD EPYC, Intel Xeon).", "HSE06 levels in VASP, 4 runs (99 to 101 atoms): 207 to 248 s each on 16 vCPUs (AMD EPYC, Intel Xeon).", "r²SCAN optical spectrum in VASP, 4 runs (99 to 101 atoms): 506 to 636 s each on 16 vCPUs (AMD EPYC, Intel Xeon).", "r²SCAN response to a field in VASP (99 atoms): 5,581 s on 16 vCPUs (AMD EPYC)."]}